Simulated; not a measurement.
{"material": "amorphous SiO₂/largely crystalline HfO₂ with an oxide layer of 75% Mg and 25% W", "family": "dipole layers between amorphous silica and largely crystalline hafnia", "design": {"dopant": "Mg", "codopant": "W", "share": 25}, "added_cations_1e14_per_cm2": {"Mg": 5.44, "W": 1.81}, "method": "Learned potentials made this structure. NEP89 quenched the two films, and PET-MAD relaxed them, and then, with every mass set to 25 u, melted the middle of the stack at 5000 K, held it at 3200 K for 4.5 ps, cooled it to 1400 K in 9 ps and then to 100 K, and relaxed it. r²SCAN at 500 eV (PAW, Γ point, dipole correction) then relaxed it for up to 12 steps, towards 0.12 eV/Å. Atoms tagged 0 stayed where the potentials put them, and those tagged 2 moved as one body. The undoped stacks' and crystalline oxides' values were calculated beforehand in the DFT code, with the same PAW files. A threshold shift is the vacuum step of a blank, which is the same stack with a layer of HfO₂, less this stack's.", "check_against_measurements": "This method missed its check: for six elements, differences between mean shifts were 0.32 V off, where 0.25 was allowed and predicting no change gives 0.44. That supports a large change's direction, and not its size. The other quantities are unchecked. No measured shift was compared for W.", "limits": "There is no silicon channel, gate metal or fixed charge, and the layer was put at the interface by hand. The potentials have no explicit long-range electrostatics. PET-MAD's energies favour large dipoles more than r²SCAN's do, so it probably exaggerates differences between layers. The slab's free faces can set its gap. The melt's height is fixed by an assumed volume for each oxide, which the added thickness mostly repeats.", "note": "This is one small glass. Its step scatters from glass to glass by 0.6 to 1.2 V, depending on the layer, so only the mean of many is a prediction. A state's shares are as the DFT code divides it among the atoms, and another division would give other shares.", "zero_of_the_shifts": "The blank only adds HfO₂ to HfO₂, which should shift nothing, yet its vacuum step lies 0.26 ± 0.05 V from that of the stack with no layer, for an unknown cause. So the zero of these shifts is unsure by about that much, and those from the blank were mostly more negative than the measured ones. This layer's mean shift is negative from the blank and positive from the stack with no layer, so the calculation doesn't show which way it moves a threshold.", "threshold_shift_of_all_cells_V": {"mean": -0.252, "standard_error": 0.067, "cells": 127, "mean_from_the_stack_with_no_layer": 0.016}, "r2SCAN": {"vacuum_step_hafnia_less_silica_eV": -1.387, "slab_gap_eV": 3.503, "highest_filled_state_shares": {"O": 0.95, "Si": 0.03, "Hf": 0.01, "Mg": 0.01, "W": 0.0}, "lowest_empty_state_shares": {"O": 0.39, "Si": 0.0, "Hf": 0.07, "Mg": 0.01, "W": 0.53}, "threshold_shift_V": 0.639, "largest_force_left_eV_per_angstrom": 0.105, "dopants": {"Mg": {"effective_coordination_number": 3.89, "oxygen_bond_angstrom": 2.021, "share_of_its_oxygens_on_Si": 0.32, "share_of_its_oxygens_on_Hf": 0.64}, "W": {"effective_coordination_number": 4.48, "oxygen_bond_angstrom": 1.849, "share_of_its_oxygens_on_Si": 0.0, "share_of_its_oxygens_on_Hf": 0.6}}, "Si_O_Si_bridges": 45, "oxygens_on_one_Si": 6, "O_O_bonds": 0}, "structure_from_the_learned_potentials": {"cell_angstrom": [10.5, 10.5, 29.0], "elements": "O Si Si O Si Si O O O O O O O O Si Si O Si O O Si O Si O O O O O O O O O Si Si Si Si O Si O O O O O O O O O Si Si Si O O Si O Si Si Si O O Si O Si O O O O O O O O Si O O O O Hf O Hf Hf O O Hf O O Hf O O O O O O O O O Hf O O O O Hf Hf O Hf Hf Hf O O Hf O Hf O O Hf Hf Hf O Hf O Hf Hf O Hf O O O O O O O O O O O O Hf O O Hf O O Hf Hf O O O O Mg W O O Mg O O O O Mg O O Mg O Mg O W Mg", "tags": "00111101010010011110101010000111100000111001111110000100010111100000100121211221211121122222111212121221122221222221121211111112212111122221121211111111111111111111", "positions_angstrom": [[3.792, 8.636, 7.843], [7.759, 6.128, 6.11], [9.698, 1.114, 9.634], [5.856, 8.517, 12.993], [0.228, 8.645, 9.189], [2.178, 9.546, 11.302], [2.529, 9.743, 5.914], [4.064, 5.261, 10.014], [0.84, 8.974, 7.718], [9.803, 7.297, 9.265], [9.82, 1.981, 8.246], [0.315, 0.647, 6.226], [1.305, 8.393, 10.438], [5.934, 2.507, 5.82], [5.158, 8.145, 8.585], [0.614, 1.385, 12.321], [7.792, 3.055, 11.776], [3.145, 1.27, 9.265], [1.845, 2.409, 12.555], [5.305, 6.587, 8.202], [9.316, 1.324, 14.955], [7.894, 6.068, 7.722], [4.733, 5.158, 11.476], [7.062, 10.428, 5.774], [6.658, 3.328, 9.447], [6.581, 5.103, 5.662], [7.075, 1.338, 7.972], [5.059, 8.904, 5.537], [7.426, 7.683, 5.701], [5.164, 8.285, 10.226], [3.389, 8.868, 12.102], [5.915, 1.294, 10.729], [7.417, 4.128, 10.622], [0.003, 4.905, 6.249], [1.467, 10.311, 6.999], [2.9, 5.617, 6.043], [6.392, 8.9, 7.842], [5.436, 4.038, 6.128], [3.911, 3.937, 12.124], [4.552, 6.554, 12.289], [8.246, 1.05, 10.278], [0.161, 3.307, 6.096], [8.515, 2.015, 5.923], [6.344, 5.114, 11.336], [1.587, 7.174, 13.181], [0.131, 1.737, 10.8], [2.819, 2.647, 10.048], [7.337, 1.468, 11.567], [6.076, 1.81, 9.176], [7.073, 1.446, 6.354], [10.377, 5.223, 7.848], [4.625, 1.343, 8.552], [3.629, 8.592, 6.208], [8.65, 5.003, 9.984], [6.535, 8.962, 6.203], [9.963, 1.967, 6.626], [4.356, 5.309, 8.467], [1.474, 4.699, 11.212], [9.2, 5.596, 5.528], [2.446, 3.475, 11.444], [2.931, 0.043, 10.292], [4.803, 8.146, 11.835], [9.992, 10.028, 9.495], [1.372, 5.433, 5.575], [4.016, 4.548, 5.456], [2.956, 5.472, 7.669], [5.168, 4.098, 7.743], [2.117, 0.875, 8.073], [1.162, 10.338, 12.287], [3.246, 7.139, 5.636], [9.157, 5.873, 8.701], [7.381, 0.663, 12.888], [4.331, 7.456, 23.544], [0.148, 1.695, 15.907], [0.833, 10.27, 23.499], [4.182, 9.895, 16.636], [4.359, 8.483, 19.937], [0.833, 3.651, 22.009], [4.333, 8.902, 22.022], [2.905, 3.857, 17.567], [6.085, 5.066, 21.527], [9.659, 6.91, 19.721], [1.028, 6.323, 19.691], [10.179, 7.317, 15.231], [4.332, 3.65, 22.011], [7.174, 5.326, 14.5], [3.045, 6.438, 18.263], [6.084, 10.315, 21.537], [0.832, 5.016, 23.484], [7.83, 10.27, 23.498], [7.835, 5.017, 23.484], [2.583, 5.064, 21.528], [7.915, 3.807, 19.845], [2.511, 9.197, 15.566], [2.478, 8.032, 19.32], [7.83, 2.212, 23.54], [8.13, 8.693, 19.969], [7.83, 7.457, 23.542], [9.961, 1.537, 13.454], [6.081, 6.312, 23.114], [1.882, 7.351, 14.984], [4.33, 2.21, 23.542], [0.833, 8.904, 22.024], [9.658, 2.899, 19.111], [6.193, 4.611, 19.164], [2.583, 2.536, 21.727], [9.583, 7.789, 21.732], [7.832, 8.903, 22.023], [9.581, 10.316, 21.542], [6.175, 8.353, 18.99], [6.081, 7.789, 21.731], [2.582, 10.317, 21.539], [9.582, 6.311, 23.114], [9.581, 1.069, 23.123], [2.582, 6.312, 23.114], [0.456, 8.717, 19.866], [9.408, 10.127, 19.131], [0.832, 2.212, 23.538], [6.923, 0.991, 17.153], [6.082, 1.065, 23.121], [8.36, 1.302, 18.699], [8.888, 8.53, 16.38], [9.921, 3.981, 17.629], [2.523, 9.534, 18.111], [0.903, 3.624, 19.921], [4.01, 6.683, 15.252], [3.101, 1.221, 16.803], [9.581, 2.537, 21.728], [4.336, 10.268, 23.496], [1.913, 5.4, 15.813], [4.333, 5.016, 23.484], [5.206, 8.322, 17.317], [9.776, 4.709, 14.788], [6.226, 2.974, 17.547], [1.307, 0.476, 17.159], [9.583, 5.064, 21.526], [6.08, 2.537, 21.728], [7.831, 3.651, 22.009], [2.583, 7.79, 21.732], [4.34, 3.886, 19.776], [2.433, 4.796, 19.345], [2.582, 1.067, 23.122], [5.263, 0.522, 18.146], [0.832, 7.456, 23.543], [7.658, 9.548, 17.728], [8.013, 2.181, 15.529], [4.272, 2.319, 17.962], [3.805, 5.145, 16.329], [5.259, 5.328, 17.409], [9.287, 6.371, 12.638], [5.813, 6.901, 14.235], [5.843, 0.053, 15.625], [8.789, 10.278, 15.197], [4.59, 3.968, 15.292], [7.659, 7.718, 14.938], [0.536, 3.905, 16.081], [0.414, 1.141, 18.836], [9.207, 7.182, 17.885], [0.717, 6.336, 11.719], [10.31, 9.594, 17.367], [6.915, 9.822, 14.085], [6.799, 6.488, 19.211], [8.875, 6.144, 14.319], [6.673, 3.704, 15.614]]}, "structure_after_r2SCAN": {"cell_angstrom": [10.5, 10.5, 29.0], "elements": "O Si Si O Si Si O O O O O O O O Si Si O Si O O Si O Si O O O O O O O O O Si Si Si Si O Si O O O O O O O O O Si Si Si O O Si O Si Si Si O O Si O Si O O O O O O O O Si O O O O Hf O Hf Hf O O Hf O O Hf O O O O O O O O O Hf O O O O Hf Hf O Hf Hf Hf O O Hf O Hf O O Hf Hf Hf O Hf O Hf Hf O Hf O O O O O O O O O O O O Hf O O Hf O O Hf Hf O O O O Mg W O O Mg O O O O Mg O O Mg O Mg O W Mg", "tags": "00111101010010011110101010000111100000111001111110000100010111100000100121211221211121122222111212121221122221222221121211111112212111122221121211111111111111111111", "positions_angstrom": [[3.792, 8.636, 7.843], [7.759, 6.128, 6.11], [9.768, 1.102, 9.617], [6.016, 8.445, 12.903], [0.249, 8.64, 9.189], [2.269, 9.51, 11.286], [2.529, 9.743, 5.914], [4.045, 5.269, 10.006], [0.84, 8.974, 7.718], [9.837, 7.279, 9.284], [9.82, 1.981, 8.246], [0.315, 0.647, 6.226], [1.376, 8.384, 10.394], [5.934, 2.507, 5.82], [5.158, 8.145, 8.585], [0.754, 1.346, 12.218], [7.732, 3.101, 11.801], [3.156, 1.26, 9.253], [1.976, 2.356, 12.52], [5.305, 6.587, 8.202], [9.538, 1.213, 14.76], [7.894, 6.068, 7.722], [4.757, 5.177, 11.445], [7.062, 10.428, 5.774], [6.635, 3.329, 9.455], [6.581, 5.103, 5.662], [7.075, 1.338, 7.972], [5.059, 8.904, 5.537], [7.426, 7.683, 5.701], [5.208, 8.293, 10.205], [3.512, 8.915, 12.1], [5.981, 1.247, 10.698], [7.413, 4.143, 10.605], [0.003, 4.905, 6.249], [1.467, 10.311, 6.999], [2.9, 5.617, 6.043], [6.392, 8.9, 7.842], [5.436, 4.038, 6.128], [3.989, 3.932, 12.104], [4.561, 6.567, 12.239], [8.358, 1.154, 10.32], [0.161, 3.307, 6.096], [8.515, 2.015, 5.923], [6.366, 5.186, 11.271], [1.768, 7.125, 12.962], [0.341, 1.669, 10.679], [2.903, 2.649, 10.024], [7.375, 1.498, 11.557], [6.072, 1.81, 9.166], [7.073, 1.446, 6.354], [10.377, 5.223, 7.848], [4.625, 1.343, 8.552], [3.629, 8.592, 6.208], [8.666, 4.97, 9.957], [6.535, 8.962, 6.203], [9.963, 1.967, 6.626], [4.356, 5.309, 8.467], [1.527, 4.638, 11.19], [9.2, 5.596, 5.528], [2.534, 3.453, 11.422], [2.975, 0.024, 10.267], [4.887, 8.135, 11.809], [9.963, 9.993, 9.5], [1.372, 5.433, 5.575], [4.016, 4.548, 5.456], [2.956, 5.472, 7.669], [5.168, 4.098, 7.743], [2.117, 0.875, 8.073], [1.247, 10.287, 12.273], [3.246, 7.139, 5.636], [9.157, 5.873, 8.701], [7.441, 0.686, 12.867], [4.66, 7.234, 23.208], [0.431, 1.534, 15.627], [1.162, 10.049, 23.163], [4.488, 9.723, 16.375], [4.685, 8.231, 19.605], [1.162, 3.429, 21.673], [4.662, 8.68, 21.686], [3.178, 3.673, 17.265], [6.414, 4.844, 21.192], [9.954, 6.707, 19.392], [1.332, 6.132, 19.383], [10.444, 7.124, 14.993], [4.661, 3.428, 21.676], [7.423, 5.213, 14.348], [3.288, 6.261, 17.877], [6.414, 10.094, 21.202], [1.161, 4.794, 23.148], [8.159, 10.048, 23.163], [8.164, 4.795, 23.148], [2.912, 4.843, 21.192], [8.247, 3.61, 19.521], [2.745, 9.06, 15.347], [2.789, 7.837, 18.996], [8.159, 1.99, 23.204], [8.473, 8.466, 19.646], [8.159, 7.235, 23.207], [10.029, 1.547, 13.244], [6.411, 6.09, 22.778], [2.139, 7.197, 14.75], [4.66, 1.988, 23.206], [1.162, 8.682, 21.689], [9.989, 2.706, 18.78], [6.502, 4.402, 18.864], [2.912, 2.314, 21.391], [9.912, 7.568, 21.397], [8.161, 8.682, 21.687], [9.91, 10.094, 21.207], [6.509, 8.14, 18.668], [6.411, 7.567, 21.395], [2.911, 10.095, 21.204], [9.911, 6.089, 22.778], [9.91, 0.847, 22.787], [2.911, 6.09, 22.778], [0.778, 8.519, 19.539], [9.759, 9.939, 18.84], [1.161, 1.991, 23.203], [7.198, 0.825, 16.953], [6.411, 0.843, 22.785], [8.681, 1.105, 18.439], [9.185, 8.39, 16.103], [10.241, 3.807, 17.314], [2.852, 9.376, 17.855], [1.231, 3.419, 19.595], [4.258, 6.558, 15.038], [3.42, 1.054, 16.506], [9.91, 2.315, 21.393], [4.665, 10.046, 23.16], [2.183, 5.213, 15.49], [4.662, 4.794, 23.149], [5.553, 8.13, 16.988], [10.047, 4.532, 14.452], [6.489, 2.796, 17.317], [1.635, 0.286, 16.826], [9.912, 4.843, 21.191], [6.41, 2.315, 21.392], [8.16, 3.43, 21.674], [2.912, 7.569, 21.396], [4.636, 3.683, 19.466], [2.721, 4.615, 19.025], [2.911, 0.845, 22.786], [5.531, 0.327, 17.922], [1.161, 7.235, 23.207], [7.958, 9.37, 17.456], [8.273, 2.045, 15.401], [4.538, 2.139, 17.73], [4.066, 4.993, 16.068], [5.515, 5.153, 17.163], [9.441, 6.3, 12.402], [6.092, 6.834, 14.145], [6.14, -0.082, 15.421], [9.067, 10.151, 14.941], [4.875, 3.828, 15.022], [7.937, 7.618, 14.68], [0.825, 3.724, 15.735], [0.741, 0.953, 18.522], [9.522, 7.023, 17.568], [0.829, 6.337, 11.52], [10.636, 9.418, 17.055], [7.198, 9.68, 13.905], [7.147, 6.278, 18.873], [9.127, 5.983, 14.089], [6.902, 3.524, 15.346]]}, "run_times": ["melt and quench of 2 cells with the learned potential PET-MAD, 64 runs (164 atoms): 1,999 to 5,488 s each on 4 vCPUs (AMD EPYC, Intel Xeon).", "r²SCAN relaxation, 128 runs (164 atoms): 104 to 896 s each on 16 vCPUs (AMD EPYC, Intel Xeon).", "HSE06 single point, 4 runs (164 atoms): 408 to 715 s each on 16 vCPUs (AMD EPYC, Intel Xeon)."]}